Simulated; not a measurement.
{"formula": "InTaS2", "space_group": "P-6m2", "property": "plasma frequency and Fermi velocity", "method": {"name": "r²SCAN", "program": "The DFT code and BoltzTraP2 26.3.1", "known_error": "In our tests on 28 metals, its plasma frequencies missed the measured ones by 13% in the median and were mostly too high, most of all in the magnets Fe and FeSn, at 1.7 and 2.6 times the measured."}, "notes": ["BoltzTraP2 interpolated the bands from 220 irreducible k-points. The sums over the Fermi surface are at 300 K, without spin–orbit coupling. The plasma frequency is Drude's, unscreened. All electrons are taken to have one mean free path λ, which isn't calculated. Correlations that make electrons heavier are left out."], "caution": "The crystal's structure or ground state is in some doubt; see the notes after the results.", "structure": {"cell": {"a": 3.31, "c": 8.817}, "sites": [["In", "1a", 0, 0, 0], ["Ta", "1d", "1/3", "2/3", 0.5], ["S", "2g", 0, 0, 0.3235]], "relaxed_in": "r²SCAN", "starting_structure": "a calculated one from the Materials Project"}, "values": {"plasma_frequency_eV": 3.69, "rms_fermi_velocity_1e5_m_per_s": 5.67, "resistivity_times_mean_free_path_1e-16_ohm_m2": 21.9, "lowest_plasma_frequency_eV": 2.86, "highest_plasma_frequency_eV": 4.04, "resistivity_times_mean_free_path_along_best_axis_1e-16_ohm_m2": 18.1, "resistivity_times_mean_free_path_along_worst_axis_1e-16_ohm_m2": 38.0}, "ground_state": {"method": "r²SCAN", "program": "dft", "energy_above_hull_meV_per_atom": 0, "magnetic_order": "none"}, "notes_on_the_results": {"notes": ["The plasma frequency is 4.04 eV in the ab plane and 2.86 along c, with a root mean square of 3.69.", "The resistivity times λ is 18.1 × 10⁻¹⁶ Ω m² in the ab plane and 38.0 along c, with a harmonic mean of 21.9.", "The remaining notes are on the crystal's structure and ground state.", "Learned potentials relaxed some other structures of this formula and put them higher, and DFT didn't calculate them, so one may still be lower."]}, "run_times": {"this_property": ["r²SCAN single point with band energies, 3 runs (4 atoms, 720 k-points): from 8 s (bands at 96 k-points) to 16 s (bands at 220 k-points) on 4 vCPUs, summing to 35 s.", "BoltzTraP2, band interpolation and Boltzmann transport, 2 runs (4 atoms, 3 bands): 6 s (96 irreducible k-points) and 6 s (220 irreducible k-points) on 4 vCPUs (AMD EPYC).", "Together these used 3.1 vCPU-minutes."]}}